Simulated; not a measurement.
{"formula": "YCuSe2", "space_group": "P-42_1m", "property": "spin–orbit splittings at the band edges", "method": {"name": "r²SCAN with spin–orbit coupling", "program": "dft", "known_error": "In our tests on 11 semiconductors with no atom heavier than tellurium, r²SCAN's split-off energies were typically 5% under the measured ones (in Carrier and Wei, arXiv:cond-mat/0403409), while its gaps are usually too narrow, and its spin splittings have had only one test against measurement (Sakano et al., arXiv:1205.3005)."}, "notes": ["The bands, and so the gap, were made self-consistent with spin–orbit coupling, with no atom moved.", "The remaining notes are on the crystal's structure and ground state.", "r²SCAN puts Cu's and Ag's filled d levels too high, so such a compound's gap is typically 0.6 to 1.1 eV too narrow, and can close."], "caution": "The crystal's structure or ground state is in some doubt; see the notes after the results.", "values": {"r²SCAN_gap_without_the_coupling_eV": 1.28, "r²SCAN_gap_with_the_coupling_eV": 1.28, "valence_top_at": "Γ", "conduction_bottom_at": "Γ", "valence_spin_splitting_meV": 0, "valence_spin_splitting_coefficient_α_eV_Å": "under 0.05", "conduction_spin_splitting_meV": 0, "conduction_spin_splitting_coefficient_α_eV_Å": "under 0.05"}, "structure": {"cell": {"a": 6.518, "c": 4.385}, "sites": [["Y", "2c", 0, 0.5, 0.2544], ["Cu", "2a", 0, 0, 0], ["Se", "4e", 0.1998, 0.6998, 0.7613]], "relaxed_in": "r²SCAN", "starting_structure": "a calculated one from the Alexandria database"}, "ground_state": {"method": "r²SCAN", "program": "dft", "energy_above_hull_meV_per_atom": 57, "magnetic_order": "none"}, "notes_on_the_results": {"notes": ["Without the coupling, neither edge is a threefold level that lies clear of the other bands, so no split-off energy is given.", "Spins at the valence edge: the band's two branches lie within 1 meV of each other. Near Γ they have no splitting that is linear in k, or one with a coefficient under 0.05 eV Å. The fit gives about 0.042, which is too small to be resolved here.", "Spins at the conduction edge: the band's two branches lie within 1 meV of each other. Near Γ they have no splitting that is linear in k, or one with a coefficient under 0.05 eV Å.", "The remaining notes are on the crystal's structure and ground state.", "Another structure of this formula, one built by analogy with a form of CuScSe₂, in space group C2/m, lies 54 meV per atom below the crystal."]}, "run_times": {"this_property": ["r²SCAN+SOC single point with band energies (8 atoms, 48 k-points, with a search for the band edges over many further k-points): 30 s on 16 vCPUs (Intel Xeon)."]}}